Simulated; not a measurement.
{"series": "The Al–Ni system: Hall coefficients", "what_changes": "the structure, and the share of Ni where the formulas differ", "about": "These values are gathered from the members' own records, and the series may have further members that aren't given here. A pair of members is compared in the methods that have both. The methods disagree on it if two put it in opposite orders, each by more than any stated margin, and it's otherwise too close to tell if one is within that margin. Signs are counted likewise. A percentage is null where the mean size is within the margin. Agreement between methods doesn't show that they're right.", "quantities": [{"quantity": "the mean weak-field Hall coefficient at 295 K, for equal mean free paths, in 1e-10 m³/C", "methods_and_checks": [{"for": ["Al3Ni (Pnma)", "Ni2Al3 (P-3m1)", "NiAl (Pm-3m)", "Ni5Al3 (Cmmm)"], "about": "Plane-wave PAW DFT, on perfect crystals at zero pressure, some of which may really be disordered, or stable only at another pressure or temperature. The main method is r²SCAN. Every method takes the main one's 0 K lattice. The transport is semiclassical, and the scattering isn't calculated: all states are assumed to have equal paths. The mean is a third of the Hall tensor's trace, and is negative for electrons. Our Hall coefficients missed their lab check, which was fixed beforehand for equal paths. In 15 nonmagnetic compounds at room temperature, two of them silicides and none an aluminide, the main method's differed from the measured ones by a median 59%, with one sign wrong, and 5 of 14 elements' signs were wrong too. For equal times the compounds' differed by 57%, with no sign wrong. With the phonons' own scattering they differed by 39%, with no sign wrong, in the 14 that gave a value. Most of the measurements are of films or were read off figures, and three doubtful ones were left out. Other studies of three of our worst misses, which we looked for only afterwards, differ from those used by up to tenfold and lie nearer to ours, so these figures may overstate our errors up to twofold."}, {"for": ["Ni3Al (Pm-3m)"], "about": "Plane-wave PAW DFT, on perfect crystals at zero pressure, some of which may really be disordered, or stable only at another pressure or temperature. The main method is r²SCAN. Every method takes the main one's 0 K lattice. The transport is semiclassical, and the scattering isn't calculated: all states are assumed to have equal paths. The mean is a third of the Hall tensor's trace, and is negative for electrons. Our lab check had no magnet. In 31 nonmagnetic metals our Hall coefficients missed it: for equal paths the main method's differed from the measured ones by a median of about 60%, and had the wrong sign in 6 of the 29 that aren't near zero. Some of those measurements are themselves doubtful."}], "members": [{"member": "Al3Ni (Pnma)", "note": "In HSE06 the program warned of a possible lower state, with a gap or unpaired spins, though true metals can get that warning too. None was searched for. For a field along at least one axis, the Hall coefficient's sign depends on the scattering.", "r²SCAN": 3.99, "PBEsol": 3.74, "LAK": 3.98, "HSE06": 4.08}, {"member": "Ni2Al3 (P-3m1)", "note": "In HSE06 the program warned of a possible lower state, with a gap or unpaired spins, though true metals can get that warning too. None was searched for.", "r²SCAN": 2.78, "PBEsol": 2.17, "LAK": 3.36, "HSE06": 2.26}, {"member": "NiAl (Pm-3m)", "r²SCAN": 0.6, "PBEsol": 0.58, "LAK": 0.625, "HSE06": 0.578}, {"member": "Ni5Al3 (Cmmm)", "note": "In HSE06 the program warned of a possible lower state, with a gap or unpaired spins, though true metals can get that warning too. None was searched for.", "r²SCAN": -2.91, "PBEsol": -2.69, "LAK": -2.9, "HSE06": -2.4}, {"member": "Ni3Al (Pm-3m)"}]}, {"quantity": "the mean weak-field Hall coefficient at 295 K, for equal relaxation times, in 1e-10 m³/C", "methods_and_checks": [{"for": ["Al3Ni (Pnma)", "Ni2Al3 (P-3m1)", "NiAl (Pm-3m)", "Ni5Al3 (Cmmm)"], "about": "Plane-wave PAW DFT, on perfect crystals at zero pressure, some of which may really be disordered, or stable only at another pressure or temperature. The main method is r²SCAN. Every method takes the main one's 0 K lattice. The transport is semiclassical, and the scattering isn't calculated: all states are assumed to have equal times. The mean is a third of the Hall tensor's trace, and is negative for electrons. Our Hall coefficients missed their lab check, which was fixed beforehand for equal paths. In 15 nonmagnetic compounds at room temperature, two of them silicides and none an aluminide, the main method's differed from the measured ones by a median 59%, with one sign wrong, and 5 of 14 elements' signs were wrong too. For equal times the compounds' differed by 57%, with no sign wrong. With the phonons' own scattering they differed by 39%, with no sign wrong, in the 14 that gave a value. Most of the measurements are of films or were read off figures, and three doubtful ones were left out. Other studies of three of our worst misses, which we looked for only afterwards, differ from those used by up to tenfold and lie nearer to ours, so these figures may overstate our errors up to twofold."}, {"for": ["Ni3Al (Pm-3m)"], "about": "Plane-wave PAW DFT, on perfect crystals at zero pressure, some of which may really be disordered, or stable only at another pressure or temperature. The main method is r²SCAN. Every method takes the main one's 0 K lattice. The transport is semiclassical, and the scattering isn't calculated: all states are assumed to have equal times. The mean is a third of the Hall tensor's trace, and is negative for electrons. Our lab check had no magnet. In 31 nonmagnetic metals our Hall coefficients missed it: for equal paths the main method's differed from the measured ones by a median of about 60%, and had the wrong sign in 6 of the 29 that aren't near zero. Some of those measurements are themselves doubtful."}], "members": [{"member": "Al3Ni (Pnma)", "note": "In HSE06 the program warned of a possible lower state, with a gap or unpaired spins, though true metals can get that warning too. None was searched for. For a field along at least one axis, the Hall coefficient's sign depends on the scattering.", "r²SCAN": 0.633, "PBEsol": 0.692, "LAK": 0.592, "HSE06": 0.556}, {"member": "Ni2Al3 (P-3m1)", "note": "In HSE06 the program warned of a possible lower state, with a gap or unpaired spins, though true metals can get that warning too. None was searched for.", "r²SCAN": 3.31, "PBEsol": 3.02, "LAK": 3.42, "HSE06": 2.87}, {"member": "NiAl (Pm-3m)", "r²SCAN": 0.414, "PBEsol": 0.397, "LAK": 0.425, "HSE06": 0.406}, {"member": "Ni5Al3 (Cmmm)", "note": "In HSE06 the program warned of a possible lower state, with a gap or unpaired spins, though true metals can get that warning too. None was searched for.", "r²SCAN": -1.33, "PBEsol": -1.29, "LAK": -1.1, "HSE06": -1.09}, {"member": "Ni3Al (Pm-3m)"}]}, {"quantity": "the transverse magnetoresistance at 295 K, in 10 T and for a path of 10 nm, in %", "methods_and_checks": ["Plane-wave PAW DFT, on perfect crystals at zero pressure, some of which may really be disordered, or stable only at another pressure or temperature. The main method is r²SCAN. Every method takes the main one's 0 K lattice. The transport is semiclassical, and the scattering isn't calculated: all states are assumed to have equal paths. It's a mean over three axes at right angles, and has no lab check."], "members": [{"member": "Al3Ni (Pnma)", "note": "In HSE06 the program warned of a possible lower state, with a gap or unpaired spins, though true metals can get that warning too. None was searched for.", "r²SCAN": 2.6, "PBEsol": 2.9, "LAK": 2.5, "HSE06": 2.6}, {"member": "Ni2Al3 (P-3m1)", "note": "In HSE06 the program warned of a possible lower state, with a gap or unpaired spins, though true metals can get that warning too. None was searched for.", "r²SCAN": 0.69, "PBEsol": 0.74, "LAK": 0.63, "HSE06": 0.78}, {"member": "NiAl (Pm-3m)", "r²SCAN": 0.45, "PBEsol": 0.45, "LAK": 0.5, "HSE06": 0.45}, {"member": "Ni5Al3 (Cmmm)", "note": "In HSE06 the program warned of a possible lower state, with a gap or unpaired spins, though true metals can get that warning too. None was searched for.", "r²SCAN": 1.3, "PBEsol": 1.4, "LAK": 1.2, "HSE06": 1.4}, {"member": "Ni3Al (Pm-3m)"}]}, {"quantity": "the mean weak-field Hall coefficient at 295 K, for the phonons' own scattering, in 1e-10 m³/C", "methods_and_checks": ["Plane-wave PAW DFT, on perfect crystals at zero pressure, some of which may really be disordered, or stable only at another pressure or temperature. The main method is r²SCAN. The linearised Boltzmann equation was solved at 295 K, at each functional's own 0 K lattice and without spin–orbit coupling, with harmonic phonons and their couplings from density-functional perturbation theory. It leaves out thermal expansion, anharmonicity, defects and all other scattering. The mean is a third of the Hall tensor's trace, and is negative for electrons. Our Hall coefficients missed their lab check, which was fixed beforehand for equal paths. In 15 nonmagnetic compounds at room temperature, two of them silicides and none an aluminide, the main method's differed from the measured ones by a median 59%, with one sign wrong, and 5 of 14 elements' signs were wrong too. For equal times the compounds' differed by 57%, with no sign wrong. With the phonons' own scattering they differed by 39%, with no sign wrong, in the 14 that gave a value. Most of the measurements are of films or were read off figures, and three doubtful ones were left out. Other studies of three of our worst misses, which we looked for only afterwards, differ from those used by up to tenfold and lie nearer to ours, so these figures may overstate our errors up to twofold."], "members": [{"member": "Ni2Al3 (P-3m1)", "note": "In HSE06 the program warned of a possible lower state, with a gap or unpaired spins, though true metals can get that warning too. None was searched for.", "r²SCAN": 2.92}, {"member": "NiAl (Pm-3m)", "r²SCAN": 0.359, "PBEsol": 0.374, "RPBE": 0.341}, {"member": "Ni5Al3 (Cmmm)", "note": "In HSE06 the program warned of a possible lower state, with a gap or unpaired spins, though true metals can get that warning too. None was searched for.", "r²SCAN": -1.6}]}]}